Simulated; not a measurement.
{"formula": "Cs2Cd3Te4", "space_group": "Ibam", "property": "an insulator's quasiparticle gap, as photoemission measures it", "method": {"name": "G₀W₀, starting from the crystal as relaxed in r²SCAN+rVV10", "program": "dft", "settings": {"start": "PBE"}, "as_run": ["G₀W₀ from PBE, by the DFT code, on the structure that r²SCAN+rVV10 relaxed in the DFT code, with the screening's full dependence on frequency and without spin–orbit coupling or phonons."], "by_quantity": ["band gap, least direct gap: G₀W₀ from PBE"], "in_general": "One step of many-body perturbation theory corrects a starting functional's band edges for screened exchange and correlation. Excitons, phonons and spin–orbit coupling, which usually lower absorption edges, are left out. Started from r²SCAN it averaged 0.1 eV above 24 simple solids' measured gaps, and started from HSE06 0.3, scattering by 0.2. From r²SCAN, shallow filled d levels left gaps too narrow, by 1.4 eV in CuCl and 0.5 in ZnO, probably partly because our basis is incomplete. The DFT code calculates the quasiparticle levels. Our own scripts extrapolate them in plane waves and k-points, interpolate the corrections onto the crystal's denser bands, and for heavy atoms may estimate spin–orbit coupling from its effect in r²SCAN.", "caveats": ["One step of GW depends on its start. From PBE it usually leaves gaps too narrow, most with shallow filled d levels, or where it more than doubles PBE's gap."]}, "notes": ["G₀W₀ from PBE, by the DFT code, on the structure that r²SCAN+rVV10 relaxed in the DFT code, with the screening's full dependence on frequency and without spin–orbit coupling or phonons."], "structure": {"cell": {"a": 6.716, "b": 13.124, "c": 15.493}, "sites": [["Cs", "8j", 0.2309, 0.3779, 0], ["Cd", "4a", 0, 0, 0.25], ["Cd", "8g", 0, 0.2719, 0.25], ["Te", "16k", 0.2267, 0.8699, 0.3595]], "relaxed_in": "r²SCAN+rVV10", "starting_structure": "a measured one from the Crystallography Open Database"}, "values": {"band_gap_by_G₀W₀_from_PBE_in_eV": 2.72, "least_direct_gap_by_G₀W₀_from_PBE_in_eV": 2.72, "excess_of_the_least_direct_gap_over_the_band_gap_by_G₀W₀_from_PBE_in_eV": 0}, "notes_on_the_results": {"notes": ["Band gap by G₀W₀: 2.72 eV, direct, at Γ.", "In PBE, G₀W₀'s two edge states lie 1.69 eV apart. With bare exact exchange in place of PBE's exchange and correlation they would lie 7.5 eV apart, so screening takes back 4.8 eV. The quasiparticles' weights Z are 0.76 at the top and 0.79 at the bottom.", "Convergence: 9 k-points, with the screening and the empty bands cut off at 100 eV, give an unconverged 2.58 eV. Extrapolating the mesh, from 3 and 9 points, changes that by +0.06 eV. Extrapolating the basis, by runs with harder PAW files and cutoffs of up to 260 eV on a coarser mesh, and by a remainder that is fitted to higher cutoffs in small cells, changes it by +0.09 eV. The numerical error is about ±0.07 eV, mostly from the basis.", "Spin–orbit coupling narrows r²SCAN's gap by 0.22 eV."], "on_the_method": {"caveats": ["The numerical error is about ±0.07 eV, mostly from the basis."], "uncertainty_of_the_calculation": {"band gap": "0.07 eV"}}}, "run_times": {"this_calculation": ["G₀W₀@PBE quasiparticle energies with their ground state, 4 runs (18 atoms): from 2.2 min (1 k-point, 1,810 bands, 105 eV screening cutoff) to 8.3 min (9 k-points, 1,692 bands, 100 eV screening cutoff) on 16 vCPUs, summing to 20 min.", "G₀W₀@PBE quasiparticle energies with their ground state (18 atoms, 1 k-point, 1,692 bands, 100 eV screening cutoff): 4.5 min on 4 vCPUs (AMD EPYC).", "G₀W₀@PBE quasiparticle energies with their ground state (18 atoms, 1 k-point, 6,642 bands, 260 eV screening cutoff): 14 min on 60 vCPUs (AMD EPYC).", "r²SCAN+rVV10 single point with band energies (18 atoms, 24 k-points, bands at 3 k-points): 16 s on 4 vCPUs (Intel Xeon).", "r²SCAN single point, 2 runs (18 atoms): 29 s (24 k-points) and 46 s (72 k-points) on 4 vCPUs (Intel Xeon).", "r²SCAN single point with band energies (18 atoms, 24 k-points, bands at 29 k-points): 10 s on 16 vCPUs (AMD EPYC).", "r²SCAN single point with band energies (18 atoms, 24 k-points, bands at 4 k-points): 19 s on 4 vCPUs (Intel Xeon).", "r²SCAN+SOC single point with band energies (18 atoms, 24 k-points, with a search for the band edges over many further k-points): 28 s on 16 vCPUs (AMD EPYC).", "Together these used 20 vCPU-hours."]}}